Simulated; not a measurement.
{"formula": "Zr5AgSb3", "space_group": "P6_3/mcm", "property": "shifts of the vibrations at Γ with pressure", "method": {"name": "harmonic modes at Γ, from force constants by perturbation theory in r²SCAN, in cells with 2% less and more volume, with the shape and atoms relaxed", "program": "The DFT code, with our own scripts for the modes and their slopes", "known_error": "In our only test on a metal, Sb, the slope was nearly twice the measured one, while in 14 insulators without moments, half of 62 measured slopes, all under 10 cm⁻¹ per GPa, were met within 0.4."}, "notes": ["A Grüneisen parameter is −d ln ν/d ln V, and a slope is that times the frequency over the bulk modulus, both at zero pressure and 0 K.", "In our tests, two codes' Grüneisen parameters differed by up to 0.15 for lines above 170 cm⁻¹, and mostly by up to 0.4 for those from 90 to 150, and none under 90 was compared. For a line near 90 cm⁻¹ that pressure softens fast, they were −5.9 and −4.4.", "In our tests on 20 non-magnetic metals in r²SCAN, 1.5 times the k-points along each axis changed the highest line's Grüneisen parameter by 3% or less in 18, and by 10 and 14% in the other two.", "The k-points can move a metal's low modes far: in our tests a denser mesh raised one by half in one metal, and made a large imaginary one real in another.", "The values leave out spin–orbit coupling."], "caution": "Some of these results are doubtful; see the notes after them.", "structure": {"cell": {"a": 8.707, "c": 5.882}, "sites": [["Zr", "4d", "1/3", "2/3", 0], ["Zr", "6g", 0.2789, 0, 0.25], ["Ag", "2b", 0, 0, 0], ["Sb", "6g", 0.6201, 0, 0.25]], "relaxed_in": "r²SCAN", "starting_structure": "a calculated one from the Materials Project"}, "values": {"highest_mode_slope_cm-1_per_GPa": 3.5, "highest_mode_gruneisen_parameter": 1.64, "least_gruneisen_parameter_of_modes_from_50_cm-1": 0.6, "modes": [{"frequency_cm-1": 65, "symmetry": "E2u", "allowed_in": "neither Raman nor infrared", "gruneisen_parameter": 1.0, "slope_cm-1_per_GPa": 0.6, "kinetic_energy_and_motion": "Sb 45%, Zr 36%, Ag 19%"}, {"frequency_cm-1": 84, "symmetry": "B1u", "allowed_in": "neither Raman nor infrared", "gruneisen_parameter": 1.6, "slope_cm-1_per_GPa": 1.1, "kinetic_energy_and_motion": "Sb 40%, Zr 40%, Ag 19%"}, {"frequency_cm-1": 90, "symmetry": "A2g", "allowed_in": "neither Raman nor infrared", "gruneisen_parameter": 2.2, "slope_cm-1_per_GPa": 1.6, "kinetic_energy_and_motion": "Sb 51%, Zr 49%"}, {"frequency_cm-1": 91, "symmetry": "E1u", "allowed_in": "infrared", "gruneisen_parameter": 1.6, "slope_cm-1_per_GPa": 1.2, "kinetic_energy_and_motion": "Ag 52%, Zr 33%, Sb 15%"}, {"frequency_cm-1": 91, "symmetry": "E1g", "allowed_in": "Raman", "gruneisen_parameter": 0.6, "slope_cm-1_per_GPa": 0.5, "kinetic_energy_and_motion": "Sb 60%, Zr 40%"}, {"frequency_cm-1": 95, "symmetry": "E2g", "allowed_in": "Raman", "gruneisen_parameter": 1.7, "slope_cm-1_per_GPa": 1.3, "kinetic_energy_and_motion": "Sb 50%, Zr 50%"}, {"frequency_cm-1": 100, "symmetry": "B2g", "allowed_in": "neither Raman nor infrared", "gruneisen_parameter": 0.9, "slope_cm-1_per_GPa": 0.8, "kinetic_energy_and_motion": "Sb 59%, Zr 41%"}, {"frequency_cm-1": 104, "symmetry": "A2u", "allowed_in": "infrared", "gruneisen_parameter": 1.6, "slope_cm-1_per_GPa": 1.4, "kinetic_energy_and_motion": "Ag 78%"}, {"frequency_cm-1": 109, "symmetry": "B2u", "allowed_in": "neither Raman nor infrared", "gruneisen_parameter": 1.6, "slope_cm-1_per_GPa": 1.4, "kinetic_energy_and_motion": "Sb 56%, Zr 44%"}, {"frequency_cm-1": 119, "symmetry": "E2u", "allowed_in": "neither Raman nor infrared", "gruneisen_parameter": 1.8, "slope_cm-1_per_GPa": 1.7, "kinetic_energy_and_motion": "Ag 67%, Sb 29%"}, {"frequency_cm-1": 122, "symmetry": "B1g", "allowed_in": "neither Raman nor infrared", "gruneisen_parameter": 1.9, "slope_cm-1_per_GPa": 1.9, "kinetic_energy_and_motion": "Zr 100%"}, {"frequency_cm-1": 127, "symmetry": "A1g", "allowed_in": "Raman", "gruneisen_parameter": 1.3, "slope_cm-1_per_GPa": 1.3, "kinetic_energy_and_motion": "Sb 70%, Zr 30%"}, {"frequency_cm-1": 128, "symmetry": "E1u", "allowed_in": "infrared", "gruneisen_parameter": 1.8, "slope_cm-1_per_GPa": 1.9, "kinetic_energy_and_motion": "Sb 51%, Zr 41%"}, {"frequency_cm-1": 130, "symmetry": "E2g", "allowed_in": "Raman", "gruneisen_parameter": 1.7, "slope_cm-1_per_GPa": 1.8, "kinetic_energy_and_motion": "Sb 53%, Zr 47%"}, {"frequency_cm-1": 136, "symmetry": "A2u", "allowed_in": "infrared", "gruneisen_parameter": 2.0, "slope_cm-1_per_GPa": 2.2, "kinetic_energy_and_motion": "Zr 76%, Sb 23%"}, {"frequency_cm-1": 143, "symmetry": "B1u", "allowed_in": "neither Raman nor infrared", "gruneisen_parameter": 1.9, "slope_cm-1_per_GPa": 2.3, "kinetic_energy_and_motion": "Ag 59%, Sb 39%"}, {"frequency_cm-1": 152, "symmetry": "E2u", "allowed_in": "neither Raman nor infrared", "gruneisen_parameter": 1.9, "slope_cm-1_per_GPa": 2.4, "kinetic_energy_and_motion": "Zr 96%; stretches Zr–Sb"}, {"frequency_cm-1": 156, "symmetry": "E1g", "allowed_in": "Raman", "gruneisen_parameter": 1.7, "slope_cm-1_per_GPa": 2.2, "kinetic_energy_and_motion": "Zr 97%"}, {"frequency_cm-1": 164, "symmetry": "A2u", "allowed_in": "infrared", "gruneisen_parameter": 2.2, "slope_cm-1_per_GPa": 2.9, "kinetic_energy_and_motion": "Zr 66%, Sb 24%; stretches Zr–Sb"}, {"frequency_cm-1": 165, "symmetry": "E2g", "allowed_in": "Raman", "gruneisen_parameter": 2.1, "slope_cm-1_per_GPa": 2.8, "kinetic_energy_and_motion": "Zr 52%, Sb 48%; stretches Zr–Sb"}, {"frequency_cm-1": 174, "symmetry": "B2g", "allowed_in": "neither Raman nor infrared", "gruneisen_parameter": 2.43, "slope_cm-1_per_GPa": 3.5, "kinetic_energy_and_motion": "Zr 59%, Sb 41%; stretches Zr–Sb"}, {"frequency_cm-1": 174, "symmetry": "E2g", "allowed_in": "Raman", "gruneisen_parameter": 1.84, "slope_cm-1_per_GPa": 2.6, "kinetic_energy_and_motion": "Zr 82%, Sb 18%"}, {"frequency_cm-1": 176, "symmetry": "E1u", "allowed_in": "infrared", "gruneisen_parameter": 2.07, "slope_cm-1_per_GPa": 3.0, "kinetic_energy_and_motion": "Zr 59%, Sb 29%"}, {"frequency_cm-1": 178, "symmetry": "A2g", "allowed_in": "neither Raman nor infrared", "gruneisen_parameter": 1.97, "slope_cm-1_per_GPa": 2.9, "kinetic_energy_and_motion": "Zr 55%, Sb 45%; stretches Zr–Sb"}, {"frequency_cm-1": 179, "symmetry": "E2u", "allowed_in": "neither Raman nor infrared", "gruneisen_parameter": 2.29, "slope_cm-1_per_GPa": 3.4, "kinetic_energy_and_motion": "Zr 64%, Sb 23%; stretches Zr–Sb"}, {"frequency_cm-1": 180, "symmetry": "E1g", "allowed_in": "Raman", "gruneisen_parameter": 2.2, "slope_cm-1_per_GPa": 3.3, "kinetic_energy_and_motion": "Zr 63%, Sb 37%; stretches Zr–Sb"}, {"frequency_cm-1": 184, "symmetry": "E1u", "allowed_in": "infrared", "gruneisen_parameter": 1.94, "slope_cm-1_per_GPa": 3.0, "kinetic_energy_and_motion": "Sb 52%, Zr 47%; stretches Zr–Sb"}, {"frequency_cm-1": 186, "symmetry": "B2u", "allowed_in": "neither Raman nor infrared", "gruneisen_parameter": 2.14, "slope_cm-1_per_GPa": 3.3, "kinetic_energy_and_motion": "Zr 56%, Sb 44%; stretches Zr–Sb"}, {"frequency_cm-1": 202, "symmetry": "E2g", "allowed_in": "Raman", "gruneisen_parameter": 1.81, "slope_cm-1_per_GPa": 3.0, "kinetic_energy_and_motion": "Zr 69%, Sb 31%; stretches Zr–Sb"}, {"frequency_cm-1": 204, "symmetry": "E1u", "allowed_in": "infrared", "gruneisen_parameter": 1.85, "slope_cm-1_per_GPa": 3.1, "kinetic_energy_and_motion": "Zr 71%, Ag 16%"}, {"frequency_cm-1": 209, "symmetry": "A1g", "allowed_in": "Raman", "gruneisen_parameter": 1.9, "slope_cm-1_per_GPa": 3.3, "kinetic_energy_and_motion": "Zr 70%, Sb 30%; stretches Zr–Sb"}, {"frequency_cm-1": 216, "symmetry": "B1u", "allowed_in": "neither Raman nor infrared", "gruneisen_parameter": 1.91, "slope_cm-1_per_GPa": 3.4, "kinetic_energy_and_motion": "Zr 59%, Ag 21%, Sb 19%"}, {"frequency_cm-1": 255, "symmetry": "B1u", "allowed_in": "neither Raman nor infrared", "gruneisen_parameter": 1.63, "slope_cm-1_per_GPa": 3.4, "kinetic_energy_and_motion": "Zr 99%"}, {"frequency_cm-1": 255, "symmetry": "A2g", "allowed_in": "neither Raman nor infrared", "gruneisen_parameter": 1.64, "slope_cm-1_per_GPa": 3.5, "kinetic_energy_and_motion": "Zr 96%"}], "bulk_modulus_GPa": 121, "percent_change_of_axes_for_1_percent_of_volume": {"a": 0.33, "c": 0.34}}, "ground_state": {"method": "r²SCAN", "program": "dft", "energy_above_hull_meV_per_atom": 0, "magnetic_order": "none"}, "notes_on_the_results": {"notes": ["If it's really a metal, free electrons largely hide the infrared lines.", "A separate calculation of its harmonic spectrum, by frozen waves, found no imaginary mode at its own wavevectors."]}, "run_times": {"this_property": ["r²SCAN relaxation in a fixed cell, 5 runs (18 atoms, 324 k-points): from 23 s (1 step) to 41 s (4 steps) on 16 vCPUs (Intel Xeon), summing to 2.6 min.", "r²SCAN DFPT Γ-point phonons with their ground state, 3 runs (18 atoms, 324 k-points): 45 to 77 min each on 16 vCPUs (Intel Xeon), summing to 3.0 h.", "Together these used 48 vCPU-hours."]}}